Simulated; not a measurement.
{"property": "capture of carriers at a defect's level", "host": "wurtzite AlN", "formula": "AlN", "space_group": "P6_3mc", "defect": "O on a site of N next to Zr on a site of Al", "symbol": "O_N–Zr_Al", "level": "(-1/-2)", "method": "Every value is calculated by DFT, and not measured, in our plane-wave PAW DFT code. Each is under its method's name: the screened hybrid HSE06; DD-r²SCAN, which is r²SCAN with a share of 1/ε∞ = 0.236 of unscreened exact exchange; the middle-range hybrid HISS; or plain r²SCAN, whose gap is too narrow. The cell has 160 sites, on r²SCAN's lattice, with one mean-value k-point and smooth cutoffs centred on 510 eV (HSE06 and HISS) and 540 eV (DD-r²SCAN and r²SCAN). Each charge's start came from a search of many sites, shapes and spins in r²SCAN and HSE06, on an earlier build. HSE06 relaxed those starts. To find two states that a downhill path joins, one charge's structure is then given the other charge and relaxed. Each method relaxed both states at those spins, and followed each along the line through the minima, with closed shells kept unpolarised. Lower electronic states were searched for at both minima's structures, and not at the other points. The points take a looser SCF tolerance than the default, which moved a test's energy by under 0.2 meV. Where the carrier leaves its orbital on the defect, the difference of the two curves is extended as a straight line. Levels have Kumagai and Oba's correction (Phys. Rev. B 89, 195205), and count from that method's own band edges. The ions beyond the cell are added, as a second vibration that a point charge displaces, to the relaxation energies, Huang–Rhys factors, light, barriers and cross-sections. Cross-sections follow Alkauskas, Yan and Van de Walle (Phys. Rev. B 90, 075202), on each method's anharmonic curves. All take HSE06's electron–phonon coupling with the bands within 26 meV of the edge, uncorrected for the cell's charge, and a point charge's Sommerfeld factor at HSE06's harmonic mean mass. That analysis is by our own code. There is no spin–orbit coupling, dispersion term, vibrational entropy or narrowing of the gap by vibrations.", "lab_check": {"result": "This kind missed most of the marks that were set before it was compared with measurements. Only its levels passed. The figures are HSE06's, mostly for Si, Ge and GaN, and no gate oxide or silicon nitride was checked.", "levels": "Passed in HSE06 and DD-r²SCAN, and missed in the other two. 55 of 57 were found, and missed by 0.13 eV on average (10% of the gap), and by up to 0.67. DD-r²SCAN's missed by 0.13, HISS's by 0.18 and r²SCAN's by 0.28. Differences within a host missed by 0.14 eV, which is 90% of their mean size, though those over 0.2 eV had the right sign in 93% of pairs. The only three in oxides (Ga₂O₃ and ZnO) were all about 0.4 eV too shallow (34 to 71% of their depth). HSE06's gaps of GaN and AlN are 8% too narrow, and the other hybrids' 5 to 16% too wide. Oxides' gaps may be further off.", "relaxation_energies": "Missed. 20 were too large by 0.17 eV on average (53% of the measured mean), as an offset and not a factor, and the other hybrids' were larger still. In GaN about 0.07 eV of that comes from how the measured ones are defined. Changes within a host were good to 28%, and those over 0.1 eV had the right sign in 96% of pairs. Ten phonon energies were 37% too low, largely as they leave out the ions beyond the cell.", "light": "Missed. All 16 energies were too low, by 0.45 eV on average (17%; DD-r²SCAN's missed by 12% and HISS's by 11%) and by up to 1.3 in ZnO, though changes over 0.2 eV within a host all had the right sign. Ten widths in GaN were within 11% on average, but their order was unreliable.", "cross_sections": "Missed badly. 30 of 44 got a value. The 16 that release under three times their relaxation energy were off by a median factor of 10, and by up to 10⁵. The other 14 were off by a median factor of about 6,000, and by up to 10¹⁰ or more, nearly all too low, as were all 7 at attractive centres.", "barriers": "Missed. The cross-sections' own had a value for only 11, which missed by 0.02 eV on average, or as much as their size. Of the 16 classical barriers on the curves, 8 were under 0.1 eV, and the rest were 0.12 to 2.3 eV. So a high barrier or a small cross-section here doesn't show that the real capture is slow."}, "known_error": "A random sample, of 69 levels of 25 defects, was repeated in HSE06 in a cell about twice as large, at one k-point. In gaps over 2 eV the levels moved by 0.3% of the gap on average, the relaxation energies by 1.5% of their mean and the barriers by 5% of theirs. In narrower gaps those were 1.3%, 7% and 27%, the last mostly in a few cases. Cross-sections typically moved under twofold, but at worst by over 10⁵ (in Ge). By the later, fuller set of those repeats, about one in nine distances between the minima, and one in seven Huang–Rhys factors, moved by 10% or more. Searching 26 crossings in all coordinates changed their barriers by about 20% of their mean, and lowered 5 by over 0.1 eV. In a small cell, VASP's HSE06 repeated 172 sums of the two relaxation energies to 0.3% of their mean in the wider gaps, and to 0.5% in the narrower. In one more it ended in another electronic state, and was 55% higher. A barrier that rests on an extended curve is rough. Searching 61 defects again, with three times the random moves, found a lower state at 7 of their 183 stable charges (4%).", "definitions": "Q is the mass-weighted distance along the straight line from the higher charge's minimum (x = 0) to the lower's (x = 1). A charge's relaxation energy is its energy at the other's structure above its own minimum. Its phonon energy is from the cell's curvature along Q about that minimum, and its Huang–Rhys factor counts the phonons in its relaxation. A barrier on the curves is the least classical energy at which the two states meet, with the carrier at its band's edge. Tunnelling or a crossing off the line can make a real activation energy far lower, and a repulsive centre's field adds to it. Marcus's is (released − λ)²/4λ, for the mean relaxation energy λ, where the two are within twofold. A capture is inverted if it releases more than the final charge's relaxation energy. Light's energies are vertical ones, between the level and that band's edge. They're given where they lie in the gap and both charges keep the carrier on the defect, and don't show that it glows. A width is at half height, for a Gaussian. It takes one vibration along the line for all those in the cell, and so is narrower than they would give wherever soft and stiff ones both take part. A cross-section is for direct capture by many phonons alone, into one final structure, and is the coefficient over √(3kT/m), with the density-of-states mass. It leaves out capture through excited or hydrogen-like states, other vibrations, Auger capture and light, so a real one can be far larger. The carrier is taken to be in its band, though many oxides trap holes by themselves. A host's atom between the sites, with an empty site beside it, has sometimes just swung aside by about 1 Å, with its bonds whole. A small v is a vacancy.", "notes_with_values_in_HSE06_unless_they_name_another_method": ["Some of these results are doubtful; see the notes after them."], "band_gap_eV": {"HSE06": 5.59, "DD-r²SCAN": 6.65, "HISS": 6.62, "r²SCAN": 4.91}, "level_above_valence_band_eV": {"HSE06": 5.52, "DD-r²SCAN": 6.17, "HISS": 6.16, "r²SCAN": 5.0}, "distance_between_the_minima_u½Å": {"HSE06": 1.32, "DD-r²SCAN": 1.3, "HISS": 1.3, "r²SCAN": 1.31}, "longest_move_of_an_atom_Å": {"HSE06": 0.1, "DD-r²SCAN": 0.1, "HISS": 0.1, "r²SCAN": 0.1}, "part_of_each_relaxation_energy_from_ions_beyond_the_cell_eV": 0.2, "states": [{"charge": -1, "net_spin_μB": 1, "structure_in_HSE06": "One Zr lies 0.38 Å from a 4-fold site of Al, with 1 O at 2.11 Å, 4 N at 2.11 to 2.79 Å and 1 Al at 2.69 Å. One O lies between the sites, with 3 Al at 1.78 to 1.96 Å and 1 Zr at 2.11 Å. A 4-fold site of N is empty, 1.64 Å from the Zr and 1.08 Å from the O. Those two atoms are 2.11 Å apart.", "relaxation_energy_eV": {"HSE06": 0.71, "DD-r²SCAN": 0.74, "HISS": 0.76, "r²SCAN": 0.69}, "phonon_energy_meV": {"HSE06": 49, "DD-r²SCAN": 51, "HISS": 52, "r²SCAN": 48}, "Huang_Rhys_factor": {"HSE06": 12.0, "DD-r²SCAN": 12.0, "HISS": 13.0, "r²SCAN": 12.0}}, {"charge": -2, "net_spin_μB": 0, "structure_in_HSE06": "One Zr lies 0.40 Å from a 4-fold site of Al, with 1 O at 2.09 Å, 4 N at 2.15 to 2.79 Å and 1 Al at 2.62 Å. One O lies between the sites, with 3 Al at 1.78 to 1.88 Å and 1 Zr at 2.09 Å. A 4-fold site of N is empty, 1.59 Å from the Zr and 1.15 Å from the O. Those two atoms are 2.09 Å apart.", "relaxation_energy_eV": {"HSE06": 0.66, "DD-r²SCAN": 0.69, "HISS": 0.7, "r²SCAN": 0.64}, "phonon_energy_meV": {"HSE06": 48, "DD-r²SCAN": 51, "HISS": 51, "r²SCAN": 48}, "Huang_Rhys_factor": {"HSE06": 11.0, "DD-r²SCAN": 11.0, "HISS": 12.0, "r²SCAN": 11.0}}], "electron_capture": {"reaction": "O_N–Zr_Al(-1) + e⁻ → O_N–Zr_Al(-2)", "centre": "repulsive", "energy_released_eV": {"HSE06": 0.07, "DD-r²SCAN": 0.47, "HISS": 0.46, "r²SCAN": -0.1}, "barrier_on_the_curves_eV": {"DD-r²SCAN": 0.02, "HISS": 0.02}, "Marcus's_barrier_eV": {"HSE06": 0.14, "DD-r²SCAN": 0.02, "HISS": 0.03, "r²SCAN": 0.22}, "absorbed_light_that_frees_the_carrier_eV": {"HSE06": 0.78, "DD-r²SCAN": 1.22, "HISS": 1.21, "r²SCAN": 0.6}, "doubts_on_the_cross_section": "With the coupling at O_N–Zr_Al(-1) instead, HSE06 gives 7.8e-19 cm².", "direct_multiphonon_cross_section_at_300_K_cm²": {"HSE06": 3.2e-21, "DD-r²SCAN": 2.9e-19, "HISS": 2.4e-19, "r²SCAN": 6.9e-23}, "its_range_among_the_hybrids_in_decades": 2.0, "in_HSE06": {"coupling_eV_per_u½Å": 0.0056, "coupling_taken_at": "O_N–Zr_Al(-2)", "Sommerfeld_factor_at_300_K": 0.0077, "coefficient_at_300_K_cm³_per_s": 6.8e-14, "cross_section_cm²": {"150 K": 2e-22, "450 K": 1.5e-20}, "its_activation_energy_near_300_K_eV": 0.1}}, "hole_capture": {"reaction": "O_N–Zr_Al(-2) + h⁺ → O_N–Zr_Al(-1)", "centre": "attractive", "energy_released_eV": {"HSE06": 5.52, "DD-r²SCAN": 6.17, "HISS": 6.16, "r²SCAN": 5.0}, "barrier_on_the_curves_eV": {"HSE06": "over 2.5", "DD-r²SCAN": "over 2.5", "HISS": "over 2.5", "r²SCAN": "over 2.5"}, "Marcus's_barrier_eV": {"HSE06": "over 2.5", "DD-r²SCAN": "over 2.5", "HISS": "over 2.5", "r²SCAN": "over 2.5"}, "emitted_light_eV": {"HSE06": 4.81, "DD-r²SCAN": 5.43, "HISS": 5.4, "r²SCAN": 4.31}, "its_width_at_0_K_eV": {"HSE06": 0.52, "DD-r²SCAN": 0.54, "HISS": 0.54, "r²SCAN": 0.52}, "doubts_on_the_cross_section": "In HSE06 the capture releases over three times its relaxation energy, where one vibration gives far too little, and other routes usually take over. The coupling along the line is very weak, as it is where symmetry forbids it, so other vibrations, or a band just past the edge, may carry the capture. An attractive centre often captures much faster through its hydrogen-like states.", "direct_multiphonon_cross_section_at_300_K_cm²": {"HSE06": "under 1e-24", "DD-r²SCAN": "under 1e-24", "HISS": "under 1e-24", "r²SCAN": "under 1e-24"}, "in_HSE06": {"coupling_eV_per_u½Å": 0.0003, "coupling_taken_at": "O_N–Zr_Al(-1)", "Sommerfeld_factor_at_300_K": 32.0}}, "agreement_between_methods": {"the_level_lies": {"in the gap's upper half": "HSE06, DD-r²SCAN and HISS", "outside the gap": "r²SCAN"}, "the_lower_barrier_on_the_curves_is": {"the electron's": "HSE06, DD-r²SCAN, HISS and r²SCAN"}, "the_electron's_capture_is": {"not inverted": "HSE06, DD-r²SCAN, HISS and r²SCAN"}, "the_hole's_capture_is": {"inverted": "HSE06, DD-r²SCAN, HISS and r²SCAN"}, "range_of_λ_among_the_hybrids_as_percent_of_its_mean": 7}, "atoms_in_HSE06": {"orbital_that_takes_the_carrier": "By Löwdin's projections at x = 0.5 and one k-point, which can make like atoms differ, it has 52% on Zr1 (mostly d) and 8% on Al3 (mostly p), and 3% on the half of the atoms that is furthest from the defect.", "bonds_and_near_distances_that_change_most_Å_from_-1_to_-2": ["Al4–O1 1.957 → 1.884", "Al3–Zr1 2.694 → 2.622", "Al2–N5 1.911 → 1.972", "Al1–N4 1.910 → 1.970", "N1–Zr1 2.112 → 2.152", "Al3–N6 1.931 → 1.970"], "columns": "atom | place at x = 0, in Å from the defect's middle | move to x = 1, in Å | moments at x = 0 and 1, in μB | Bader charges likewise", "nearest_atoms": ["Zr1 | 1.03 -0.60 -0.17 | -0.04 0.02 0.00 | 0.49 0.00 | 1.67 1.39", "O1 | -0.66 0.39 0.59 | 0.01 0.00 0.08 | 0.01 0.00 | -1.76 -1.77", "Al1 | -0.40 2.12 0.30 | 0.05 -0.04 -0.07 | 0.02 0.00 | 2.49 2.46", "Al2 | -2.03 -0.72 0.29 | 0.06 -0.02 -0.07 | 0.02 0.00 | 2.48 2.45", "Al3 | -0.33 0.19 -2.36 | -0.02 0.01 0.08 | 0.08 0.00 | 1.52 1.28", "Al4 | -0.43 0.25 2.53 | 0.00 0.00 0.00 | 0.00 0.00 | 2.50 2.50", "N1 | 2.91 0.30 -0.50 | 0.02 0.00 0.02 | 0.03 0.00 | -2.35 -2.38", "N2 | 1.19 -2.68 -0.50 | 0.01 -0.02 0.02 | 0.03 0.00 | -2.35 -2.38", "N3 | 1.17 -0.68 2.12 | 0.01 -0.01 0.02 | 0.01 0.00 | -2.36 -2.37", "N4 | -0.36 2.17 2.21 | 0.01 0.01 -0.01 | 0.00 0.00 | -2.47 -2.46", "N5 | -2.06 -0.77 2.20 | 0.00 -0.02 -0.01 | 0.00 0.00 | -2.47 -2.46", "N6 | -1.94 -0.68 -2.98 | -0.02 0.01 -0.03 | 0.01 0.00 | -2.51 -2.52"]}, "curves_in_HSE06": {"columns": "x | Q in u½Å | the cell's energy in eV above its own minimum, of O_N–Zr_Al(-1) | of O_N–Zr_Al(-2). Brackets mark a point that the curve leaves out, as one charge's electrons are changing their state there or before it, and a dash one that wasn't obtained.", "points": ["-2.33 | -3.08 | 2.594 | –", "-1.70 | -2.24 | 1.395 | (2.854)", "-1.10 | -1.46 | 0.595 | 1.853", "-0.53 | -0.70 | 0.137 | 1.023", "0.00 | 0.00 | 0.000 | 0.457", "0.25 | 0.33 | 0.031 | 0.262", "0.50 | 0.66 | 0.126 | 0.118", "0.75 | 0.99 | 0.286 | 0.030", "1.00 | 1.32 | 0.512 | 0.000", "1.54 | 2.04 | 1.234 | 0.149", "2.08 | 2.75 | 2.282 | 0.613", "2.61 | 3.45 | 3.661 | 1.412", "3.16 | 4.18 | 5.440 | 2.612"]}, "host_crystal": {"primitive_cell_Å": ["3.1071 0.0000 0.0000", "-1.5536 2.6908 0.0000", "0.0000 0.0000 4.9789"], "supercell_matrix": [[-4, 0, 0], [1, -2, 2], [2, 5, 0]], "nearest_image_Å": 12.4, "means_over_directions_in_r²SCAN": {"optical_permittivity": 4.24, "static_permittivity": 8.23, "mean_longitudinal_optical_phonon_meV": 113}, "masses_of_one_band_and_valley_in_HSE06": {"electron": {"density_of_states": 0.3, "harmonic_mean": 0.3}, "hole": {"density_of_states": 1.6, "harmonic_mean": 0.64}}}, "notes_on_the_results": {"notes_with_values_in_HSE06_unless_they_name_another_method": ["In O_N–Zr_Al(-1), O has left its site.", "This O_N–Zr_Al(-2) lies 0.19 eV above the lowest that was found at that charge, and so is metastable. The level between the two charges' lowest states is at 5.33 eV from the valence band's edge.", "In O_N–Zr_Al(-2), O has left its site.", "In r²SCAN the level lies outside the gap, so one of the two charges would give up its carrier to a band."]}, "run_times": ["HSE06 relaxation and search for lower electronic states in our DFT code, 4 runs (160 atoms): 21 to 29 s each on one H100.", "HSE06 in our DFT code: both charges' relaxations, the points of both curves, and the searches for lower electronic states (160 atoms): 164 s on one H100.", "HSE06 relaxation of the perfect supercell, and band edges in the primitive cell, in our DFT code (160 atoms): 10 s on one H200.", "HSE06 electron–phonon couplings with the band edges in our DFT code (160 atoms): 106 s on one H100.", "DD-r²SCAN in our DFT code: both charges' relaxations, the points of both curves, and the searches for lower electronic states (160 atoms): 192 s on one H100.", "DD-r²SCAN relaxation of the perfect supercell, and band edges in the primitive cell, in our DFT code (160 atoms): 15 s on one H200.", "HISS in our DFT code: both charges' relaxations, the points of both curves, and the searches for lower electronic states (160 atoms): 203 s on one H100.", "HISS relaxation of the perfect supercell, and band edges in the primitive cell, in our DFT code (160 atoms): 26 s on one H200.", "r²SCAN in our DFT code: both charges' relaxations, the points of both curves, and the searches for lower electronic states (160 atoms): 674 s on 32 vCPUs (AMD EPYC 9755).", "r²SCAN relaxation of the perfect supercell, and band edges in the primitive cell, in our DFT code (160 atoms): 20 s on one H200."]}